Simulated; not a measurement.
{"formula": "SrNiIrCu", "space_group": "R3m", "property": "plasma frequency and Fermi velocity", "method": {"name": "r²SCAN", "program": "The DFT code and BoltzTraP2 26.3.1", "known_error": "In our tests on 28 metals, its plasma frequencies missed the measured ones by 13% in the median and were mostly too high, most of all in the magnets Fe and FeSn, at 1.7 and 2.6 times the measured."}, "notes": ["BoltzTraP2 interpolated the bands from 264 irreducible k-points. The sums over the Fermi surface are at 300 K, without spin–orbit coupling. The plasma frequency is Drude's, unscreened. All electrons are taken to have one mean free path λ, which isn't calculated. Correlations that make electrons heavier are left out."], "values": {"plasma_frequency_eV": 3.15, "rms_fermi_velocity_1e5_m_per_s": 4.06, "resistivity_times_mean_free_path_1e-16_ohm_m2": 22.4, "lowest_plasma_frequency_eV": 1.76, "highest_plasma_frequency_eV": 3.65, "resistivity_times_mean_free_path_along_best_axis_1e-16_ohm_m2": 16.3, "resistivity_times_mean_free_path_along_worst_axis_1e-16_ohm_m2": 94.5}, "structure": {"cell": {"a": 4.193, "c": 15.368}, "sites": [["Sr", "3a", 0, 0, 0], ["Ni", "3a", 0, 0, 0.1865], ["Ir", "3a", 0, 0, 0.5077], ["Cu", "3a", 0, 0, 0.811]], "relaxed_in": "r²SCAN", "starting_structure": "a calculated one from the Alexandria database"}, "ground_state": {"method": "r²SCAN", "program": "dft", "energy_above_hull_meV_per_atom": 42, "magnetic_order": "none"}, "notes_on_the_results": {"notes": ["The plasma frequency is 3.65 eV in the ab plane and 1.76 along c, with a root mean square of 3.15. On their own k-mesh, these sums have 0.45 states per eV and atom at the Fermi level.", "The resistivity times λ is 16.3 × 10⁻¹⁶ Ω m² in the ab plane and 94.5 along c, with a harmonic mean of 22.4."]}, "run_times": {"this_property": ["r²SCAN single point with band energies, 3 runs (4 atoms, 675 k-points): from 16 s (bands at 133 k-points) to 23 s (bands at 320 k-points) on 4 vCPUs (AMD EPYC), summing to 60 s.", "BoltzTraP2, band interpolation and Boltzmann transport, 2 runs (4 atoms, 3 bands): 6 s (133 irreducible k-points) and 6 s (264 irreducible k-points) on 4 vCPUs (AMD EPYC).", "Together these used 4.8 vCPU-minutes."]}}